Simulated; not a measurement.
{"formula": "BaIrAl2", "space_group": "R-3m", "property": "plasma frequency and Fermi velocity", "method": {"name": "r²SCAN", "program": "The DFT code and BoltzTraP2 26.3.1", "known_error": "In our tests on 28 metals, its plasma frequencies missed the measured ones by 13% in the median and were mostly too high, most of all in the magnets Fe and FeSn, at 1.7 and 2.6 times the measured."}, "notes": ["BoltzTraP2 interpolated the bands from 264 irreducible k-points. The sums over the Fermi surface are at 300 K, without spin–orbit coupling. The plasma frequency is Drude's, unscreened. All electrons are taken to have one mean free path λ, which isn't calculated. Correlations that make electrons heavier are left out."], "values": {"plasma_frequency_eV": 4.78, "rms_fermi_velocity_1e5_m_per_s": 5.77, "resistivity_times_mean_free_path_1e-16_ohm_m2": 14.4, "lowest_plasma_frequency_eV": 1.85, "highest_plasma_frequency_eV": 5.7, "resistivity_times_mean_free_path_along_best_axis_1e-16_ohm_m2": 10.6, "resistivity_times_mean_free_path_along_worst_axis_1e-16_ohm_m2": 53.3}, "structure": {"cell": {"a": 4.322, "c": 18.17}, "sites": [["Ba", "3a", 0, 0, 0], ["Ir", "3b", 0, 0, 0.5], ["Al", "6c", 0, 0, 0.1914]], "relaxed_in": "r²SCAN", "starting_structure": "a calculated one from the Alexandria database"}, "ground_state": {"method": "r²SCAN", "program": "dft", "energy_above_hull_meV_per_atom": 38, "magnetic_order": "none"}, "notes_on_the_results": {"notes": ["The plasma frequency is 5.70 eV in the ab plane and 1.85 along c, with a root mean square of 4.78. On their own k-mesh, these sums have 0.64 states per eV and atom at the Fermi level.", "The resistivity times λ is 10.6 × 10⁻¹⁶ Ω m² in the ab plane and 53.3 along c, with a harmonic mean of 14.4.", "The remaining notes are on the crystal's structure and ground state.", "The crystal lies 38 meV per atom above another structure of this formula, one built by analogy with a form of BaIrIn₂, in space group Cmcm."]}, "run_times": {"this_property": ["r²SCAN single point with band energies, 3 runs (4 atoms, 500 k-points): from 7 s (bands at 98 k-points) to 13 s (bands at 320 k-points) on 4 vCPUs (AMD EPYC), summing to 29 s.", "BoltzTraP2, band interpolation and Boltzmann transport, 2 runs (4 atoms, 3 bands): 9 s (98 irreducible k-points) and 9 s (264 irreducible k-points) on 4 vCPUs (AMD EPYC).", "Together these used 3.1 vCPU-minutes."]}}